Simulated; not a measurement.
{"formula": "NiCo(PO4)2", "space_group": "P2_1/m", "property": "band gap and magnetic moments under pressure", "method": {"name": "r²SCAN+U (U = 2.4 eV on Ni and 2.3 eV on Co), from cells of slightly less and more volume with the shape and atoms relaxed, at 0 K", "program": "dft", "known_error": "In our tests of r²SCAN on nine mostly stiff crystals without moments, the gap's dE/d ln V was on average 1.0 eV from the measured one and its dE/dP 7 meV per GPa, though a soft crystal's error per GPa can be many times that, and those tests say nothing of a magnet's slopes."}, "notes": ["The remaining notes are on the crystal's structure and ground state.", "In our tests on oxides, the gap in r²SCAN with a U missed measured ones by 0.5 eV on average, and was about as often too wide as too narrow.", "r²SCAN+U can choose the wrong magnetic order, or give one to a crystal that really has none."], "caution": "The crystal's structure or ground state is in some doubt; see the notes after the results.", "values": {"gap_slope_with_pressure_meV_per_GPa": 27.8, "gap_slope_with_log_volume_eV": -1.95, "least_direct_gap_slope_with_log_volume_eV": -2.01, "log_moment_slope_with_log_volume": 0.42, "hydrostatic_bulk_modulus_GPa": 69.9}, "structure": {"cell": {"a": 4.686, "b": 5.701, "c": 9.683, "beta": 91.11}, "sites": [["Ni", "2e", 0.0668, 0.25, 0.2204], ["Co", "2e", 0.4326, 0.25, 0.7243], ["P", "2e", 0.6062, 0.25, 0.4041], ["P", "2e", 0.8932, 0.25, 0.911], ["O", "2e", 0.2115, 0.25, 0.8915], ["O", "2e", 0.2821, 0.25, 0.3836], ["O", "2e", 0.6666, 0.25, 0.558], ["O", "2e", 0.8249, 0.25, 0.0648], ["O", "4f", 0.2466, 0.5395, 0.6699], ["O", "4f", 0.2628, 0.542, 0.1642]], "relaxed_in": "r²SCAN+U (U = 2.4 eV on Ni and 2.3 eV on Co)", "starting_structure": "a calculated one from the Alexandria database"}, "ground_state": {"method": "r²SCAN+U", "program": "dft", "energy_above_hull_meV_per_atom": 103, "band_gap_eV": 0.41, "magnetic_order": "antiferromagnetic", "kind_of_order_is_decided_in_this_method": false}, "notes_on_the_results": {"notes": ["With 2% less and more volume (steps of 0.02 in ln V), and the shape and atoms relaxed, in the same magnetic order, the pressure changes by +1.47 and −1.32 GPa, which is a bulk modulus of 69.9 GPa. Each 1% of volume changes a by 0.38%, b by 0.30% and c by 0.32%, and the angles too.", "The r²SCAN+U gap changes by +41 meV when squeezed and by −37 meV when stretched, so dE/d ln V is −1.95 eV and dE/dP is 27.8 meV per GPa.", "The least direct gap changes by +39 meV when squeezed and by −41 meV when stretched, so its dE/d ln V is −2.01 eV and its dE/dP is 28.8 meV per GPa.", "The integral of the spin density's size, which is 0.46 μB per atom, changes by −0.83% when squeezed and by +0.86% when stretched, so d ln m/d ln V is 0.42.", "The remaining notes are on the crystal's structure and ground state.", "Against the structure on which the magnetic orders were first compared, the lowest one's relaxation strains the crystal by up to 1.8% and shifts atoms by up to 0.10 Å."]}, "run_times": {"this_property": ["r²SCAN+U relaxation in a fixed cell, 7 runs (48 atoms, 96 k-points, spin-polarised): from 60 s (2 steps) to 4.0 min (7 steps) on 16 vCPUs (AMD EPYC), summing to 16 min.", "r²SCAN+U single point with band energies, 3 runs (48 atoms, 96 k-points, spin-polarised): from 58 s to 77 s (both of those: bands at 74 k-points) on 16 vCPUs (AMD EPYC), summing to 3.2 min.", "Together these used 5.2 vCPU-hours."]}}